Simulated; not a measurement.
{"formula": "HfFeZn11", "space_group": "C2/m", "property": "magnetic ground state among collinear orders", "method": {"name": "r²SCAN", "program": "dft", "known_error": "On metals of V to Ni other than oxides and halides in our tests, it told rightly whether a magnet has a net moment or is an antiferromagnet in 82 of 96, made strong magnets' net moments 14% too large on average, and gave moments to 13 of 22 that have no magnetic order. Its competing phases and elements may have used any of our builds. Put on one zero, their energies agreed within 0.13 meV per atom in nine of ten, but about one magnetic run in fifty ended in another state."}, "notes": ["The moments are spins alone, and a site's is that within a sphere whose radius is about 0.4 of its atom's shortest bond.", "The values with spin–orbit coupling rest on a further run, with no atom moved and the spins started along c. All the others leave it out.", "r²SCAN puts the magnetic metals Cr, Fe and Co too low in energy beside many of their compounds, so one that has been made can seem unstable, most of all where that element is among its competing phases.", "Plain r²SCAN's moments in the antiferromagnetic metals that we tested were about right where the measured ones are large, but 1 to 2 μB too high where those are about 2 μB or less. Plain r²SCAN also gives moments, small or large, to many metals that have no magnetic order."], "caution": "Some of these results are doubtful; see the notes after them.", "structure": {"cell": {"a": 5.055, "b": 12.295, "c": 6.464, "beta": 111.77}, "sites": [["Hf", "2a", 0, 0, 0], ["Fe", "2c", 0, 0, 0.5], ["Zn", "2d", 0, 0.5, 0.5], ["Zn", "4e", 0.25, 0.25, 0], ["Zn", "8j", 0.1081, 0.3943, 0.2127], ["Zn", "8j", 0.1601, 0.1715, 0.3553]], "relaxed_in": "r²SCAN", "starting_structure": "a calculated one from the Alexandria database"}, "values": {"magnetic_order": "antiferromagnetic", "kind_of_order_is_decided_in_this_method": true, "net_moment_μB_per_formula_unit": 0.0, "site_moments_μB": {"Fe": [2.52, -2.52]}, "with_spin_orbit": {"sizes_of_spin_moments_μB": {"Fe": 2.52}}, "without_it_on_the_same_k_points": {"sizes_of_spin_moments_μB": {"Fe": 2.52}}, "list_of_orders": [{"order": "the ground state's order (spins opposed in none of the Fe–Fe pairs at 5.07 Å, all at 6.48 Å and all at 6.63 Å)", "energy_meV_per_magnetic_atom": -27}, {"order": "parallel spins", "energy_meV_per_magnetic_atom": 0}, {"order": "spins opposed in none of the Fe–Fe pairs at 5.07 Å, none at 6.48 Å and all at 6.63 Å", "energy_meV_per_magnetic_atom": 5.7}, {"order": "spins opposed in none of the Fe–Fe pairs at 5.07 Å, all at 6.48 Å and none at 6.63 Å", "energy_meV_per_magnetic_atom": 18.1}, {"order": "spins opposed in all of the Fe–Fe pairs at 5.07 Å, all at 6.48 Å and half at 6.63 Å", "energy_meV_per_magnetic_atom": 57}]}, "ground_state": {"method": "r²SCAN", "program": "dft", "energy_above_hull_meV_per_atom": 35}, "notes_on_the_results": {"notes": ["By their coarse meshes of k-points, the list's energies can be several meV off.", "Spins are parallel out to 5.05 Å, and opposed in all of the Fe–Fe pairs at 6.46 Å and in all at 6.56 Å.", "This is the lowest state found from seven collinear starts. The list's distances and energies, per Fe, are from rougher runs with fewer k-points, on the structure relaxed from parallel spins. With the two compared states relaxed and with the full k-points, this state lies 26 meV per Fe below parallel spins. The list leaves out further states, from +62 up."]}}